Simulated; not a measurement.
{"formula": "CeNi2Al5", "space_group": "Immm", "property": "magnetic moments under pressure", "method": {"name": "r²SCAN, from cells of slightly less and more volume with the shape and atoms relaxed, at 0 K", "program": "dft", "known_error": "In our tests of r²SCAN on three strongly magnetic metals, the net moment's fall with pressure was within 12% of the measured one in two of them, but three times too small in YFe₂, and in 29 crystals whose d ln m/d ln V was 1 or more, another meta-GGA found no magnetic order in half, and typically differed by a factor of two in the rest."}, "notes": ["The remaining notes are on the crystal's structure and ground state.", "r²SCAN leaves the 4f electron of trivalent Ce at the Fermi level, which can make an insulator a metal. A partly filled 4f shell has several states in r²SCAN, and a calculation can end in one that is up to 0.1 eV per atom above the lowest.", "r²SCAN can give a metal moments that are too large, or that the real one lacks, and can choose the wrong order."], "values": {"log_moment_slope_with_log_volume": 1.06, "hydrostatic_bulk_modulus_GPa": 100}, "structure": {"cell": {"a": 3.983, "b": 7.007, "c": 9.531}, "sites": [["Ce", "2a", 0, 0, 0], ["Ni", "4j", 0.5, 0, 0.2614], ["Al", "2d", 0.5, 0, 0.5], ["Al", "8l", 0, 0.1893, 0.3409]], "relaxed_in": "r²SCAN", "starting_structure": "a measured one from the Crystallography Open Database"}, "ground_state": {"method": "r²SCAN", "program": "dft", "energy_above_hull_meV_per_atom": 0, "magnetic_order": "antiferromagnetic"}, "notes_on_the_results": {"notes": ["With 2% less and more volume (steps of 0.02 in ln V), and the shape and atoms relaxed, in the same magnetic order, the pressure changes by +2.09 and −1.92 GPa, which is a bulk modulus of 100 GPa. Each 1% of volume changes a by 0.34%, b by 0.25% and c by 0.41%.", "The integral of the spin density's size, which is 0.14 μB per atom, changes by −2.21% when squeezed and by +2.02% when stretched, so d ln m/d ln V is 1.06."]}, "run_times": {"this_property": ["r²SCAN relaxation in a fixed cell, 7 runs (16 atoms, 400 k-points, spin-polarised): from 89 s (1 step) to 2.8 min (4 steps) on 16 vCPUs (AMD EPYC), summing to 16 min."]}}